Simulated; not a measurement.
{"material": "Pt(111) on Si₂N₂O(010) (sinoite structure)", "family": "metal films on covalent crystals", "design": {"metal": "Pt(111)", "substrate": "Si2N2O(010)"}, "interface": "Pt(111) on Si₂N₂O(010) (sinoite structure)", "metal_structure": "fcc", "model": "A clean film on a clean face, at 0 K. It is strained to a common cell with at least six of its atoms to a layer, and never to a smaller one or a multiple of that, even where the two lattices match, so it usually meets the face at many different sites. The work of adhesion is the work to part them, or twice the metal's surface energy if that is less. The contact angle follows from it by the Young–Dupré equation.", "method": "r²SCAN+rVV10 with PAW at 450 eV, in the DFT code. The learned potential PET-MAD searched for the face's reconstruction and the film's placing, and DFT relaxed the lowest that it found, with the ceramic's lower half held and the film's outer layers rigid. There is no dipole correction. Each material's crystal and surface energy, and an insulator's band edges, were calculated once beforehand, and aren't among this design's timed runs.", "check_against_measurements": {"summary": "This method failed its check. The work of adhesion was compared with published wetting, mostly read at second hand. Nearly all is of liquid drops, whose works were divided by 0.78, the median ratio of the liquids' measured tensions to the calculated surface energies. On 27 pairs, changes were 0.65 J/m² off, where 0.45 was allowed and predicting none gives 0.61, and the values were 0.7 J/m² too high on average, perhaps because the measured faces were oxidised. Changes of metal on one crystal were 0.44 off, against 0.70, and changes of crystal 0.92, against 0.36. The angle was not scored, and the height and the barrier are unchecked. Only six of the listed crystals were compared, and no film of Sb, Bi or a compound.", "properties": {}}, "work_of_adhesion_J_per_m2": 2.14, "work_to_part_J_per_m2": 2.14, "work_to_part_before_sides_relax_J_per_m2": 3.35, "work_to_part_by_PET_MAD_J_per_m2": 1.7, "given_back_as_sides_relax_J_per_m2": {"film": 0.11, "ceramic": 1.11}, "contact_angle_degrees": 89, "metal_surface_energy_J_per_m2": 2.1, "ceramic_surface_energy_mean_of_both_faces_J_per_m2": 2.42, "first_layer_above_highest_ceramic_atom_angstrom": 1.94, "first_layer_to_nearest_ceramic_atom": {"Pt–N": {"least_angstrom": 2.03, "mean_angstrom": 2.8, "film_atoms": 13, "film_atoms_near_the_least": 4, "near_means_within_angstrom": 0.35}, "Pt–Si": {"least_angstrom": 2.3, "mean_angstrom": 2.92, "film_atoms": 13, "film_atoms_near_the_least": 4, "near_means_within_angstrom": 0.35}, "Pt–O": {"least_angstrom": 2.97, "mean_angstrom": 3.39, "film_atoms": 13, "film_atoms_near_the_least": 4, "near_means_within_angstrom": 0.35}}, "in_the_top_angstrom_of_a_cell_of_the_bare_face": "2 N, 2 O and 2 Si", "area_angstrom2": 85.9, "film_principal_strains": [0.023, -0.0318], "angle_as_laid_between_film_shortest_in_plane_bond_and_face_shortest_repeat_degrees": 14.7, "k_mesh": [3, 3, 1], "electron_barrier_with_HSE06_edges_eV": 4.72, "ceramic_HSE06_gap_on_its_mesh_eV": 6.68, "barrier_range_over_the_middle_atoms_eV": 0.35, "barrier_definition": "The bulk's HSE06 conduction edge, lined up on the electrostatic potential at the slab's middle atoms, less the slab's r²SCAN+rVV10 Fermi level. The range is the span of those atoms' line-ups. That span is between single sites of a thin, relaxed slab, and isn't the mean's error. In 173 test designs the innermost atoms alone moved the mean by at most about 0.25 eV.", "bulk_HSE06_and_r2SCAN_edges_seconds_on_16_CPUs": 11, "crystals": ["Si₂N₂O is indexed in Cmc21, with a = 8.867 Å, b = 5.481 Å, c = 4.845 Å, as DFT relaxed it. It started from the Crystallography Open Database's entry 2000185, which PET-MAD relaxed first."], "structure_relaxed_by_PET_MAD": {"cell_angstrom": [[0.0, -9.69, 0.0], [8.867, -4.845, 0.0], [0.0, 0.0, 26.783]], "elements": ["N", "N", "N", "N", "Si", "Si", "Si", "Si", "O", "O", "O", "O", "Si", "Si", "Si", "Si", "N", "N", "N", "N", "N", "N", "N", "N", "Si", "Si", "Si", "Si", "O", "O", "O", "O", "Si", "Si", "Si", "Si", "N", "N", "N", "N", "N", "N", "N", "N", "Si", "Si", "Si", "Si", "O", "O", "O", "O", "Si", "Si", "Si", "Si", "N", "N", "N", "N", "Pt", "Pt", "Pt", "Pt", "Pt", "Pt", "Pt", "Pt", "Pt", "Pt", "Pt", "Pt", "Pt", "Pt", "Pt", "Pt", "Pt", "Pt", "Pt", "Pt", "Pt", "Pt", "Pt", "Pt", "Pt", "Pt", "Pt", "Pt", "Pt", "Pt", "Pt", "Pt", "Pt", "Pt", "Pt", "Pt", "Pt", "Pt", "Pt", "Pt", "Pt", "Pt", "Pt", "Pt", "Pt", "Pt", "Pt", "Pt", "Pt", "Pt", "Pt", "Pt"], "positions_angstrom": [[2.544, -5.568, 5.5], [2.544, -10.413, 5.5], [6.322, -5.568, 5.5], [6.322, -10.413, 5.5], [2.965, -7.06, 5.893], [2.965, -2.215, 5.893], [5.901, -7.06, 5.892], [5.901, -11.905, 5.892], [4.433, -7.669, 5.568], [4.433, -2.824, 5.568], [8.867, -4.967, 6.425], [8.867, -9.812, 6.425], [1.602, -9.708, 6.689], [1.602, -4.863, 6.689], [7.265, -9.708, 6.689], [7.265, -4.863, 6.689], [2.018, -8.028, 6.904], [2.018, -3.183, 6.904], [6.849, -8.028, 6.904], [6.849, -12.873, 6.904], [6.95, -5.59, 8.267], [6.95, -10.435, 8.267], [1.917, -5.59, 8.267], [1.917, -10.435, 8.267], [7.304, -7.266, 8.415], [7.304, -12.11, 8.415], [1.562, -7.265, 8.415], [1.562, -2.42, 8.415], [0.0, -2.687, 8.77], [0.0, -7.532, 8.77], [4.418, -5.121, 9.201], [4.449, -9.913, 9.052], [5.999, -9.672, 9.494], [5.998, -4.819, 9.5], [2.892, -9.71, 9.482], [2.833, -4.88, 9.529], [6.349, -7.987, 9.649], [6.362, -12.838, 9.626], [2.475, -8.054, 9.638], [2.508, -3.198, 9.649], [2.366, -5.658, 11.01], [2.666, -10.52, 10.992], [6.344, -5.519, 11.032], [6.29, -10.392, 11.039], [2.757, -7.312, 11.183], [2.991, -2.501, 11.165], [5.913, -7.17, 11.13], [6.103, -12.092, 11.178], [4.351, -7.448, 11.429], [4.553, -2.783, 11.498], [8.964, -5.283, 11.5], [8.738, -9.594, 11.503], [1.583, -9.85, 12.143], [1.364, -4.827, 12.148], [7.251, -9.493, 12.18], [7.514, -4.825, 12.113], [1.826, -8.172, 12.304], [2.113, -3.302, 12.401], [6.806, -7.85, 12.383], [7.228, -12.821, 12.232], [3.548, -16.017, 14.446], [2.852, -13.312, 14.312], [2.033, -10.73, 14.273], [1.497, -17.797, 14.321], [0.878, -15.252, 14.296], [6.221, -16.933, 14.271], [5.501, -14.219, 14.408], [4.873, -11.57, 14.475], [4.169, -18.672, 14.496], [0.1, -12.667, 14.538], [8.113, -14.989, 14.339], [7.596, -22.069, 14.212], [6.972, -19.529, 14.437], [2.981, -17.629, 16.76], [2.33, -15.029, 16.746], [1.667, -12.394, 16.752], [0.935, -9.785, 16.686], [0.259, -16.9, 16.594], [5.767, -18.421, 16.751], [5.116, -15.818, 16.667], [4.346, -13.193, 16.69], [3.672, -20.24, 16.735], [8.505, -19.141, 16.759], [7.796, -16.519, 16.765], [7.113, -13.91, 16.744], [6.452, -21.024, 16.745], [2.558, -19.179, 19.016], [1.876, -16.57, 19.016], [1.194, -13.961, 19.016], [0.512, -11.352, 19.016], [-0.17, -8.743, 19.016], [5.287, -19.924, 19.016], [4.605, -17.315, 19.016], [3.923, -14.706, 19.016], [3.24, -12.098, 19.016], [8.015, -20.669, 19.016], [7.333, -18.061, 19.016], [6.651, -15.452, 19.016], [5.969, -12.843, 19.016], [3.468, -16.197, 21.283], [2.786, -13.588, 21.283], [2.104, -10.98, 21.283], [1.422, -18.061, 21.283], [0.74, -15.452, 21.283], [6.196, -16.942, 21.283], [5.514, -14.334, 21.283], [4.832, -11.725, 21.283], [4.15, -18.806, 21.283], [0.058, -12.843, 21.283], [8.242, -15.079, 21.283], [7.56, -22.16, 21.283], [6.878, -19.551, 21.283]]}, "structure_relaxed_by_DFT": {"cell_angstrom": [[0.0, -9.69, 0.0], [8.867, -4.845, 0.0], [0.0, 0.0, 26.783]], "elements": ["N", "N", "N", "N", "Si", "Si", "Si", "Si", "O", "O", "O", "O", "Si", "Si", "Si", "Si", "N", "N", "N", "N", "N", "N", "N", "N", "Si", "Si", "Si", "Si", "O", "O", "O", "O", "Si", "Si", "Si", "Si", "N", "N", "N", "N", "N", "N", "N", "N", "Si", "Si", "Si", "Si", "O", "O", "O", "O", "Si", "Si", "Si", "Si", "N", "N", "N", "N", "Pt", "Pt", "Pt", "Pt", "Pt", "Pt", "Pt", "Pt", "Pt", "Pt", "Pt", "Pt", "Pt", "Pt", "Pt", "Pt", "Pt", "Pt", "Pt", "Pt", "Pt", "Pt", "Pt", "Pt", "Pt", "Pt", "Pt", "Pt", "Pt", "Pt", "Pt", "Pt", "Pt", "Pt", "Pt", "Pt", "Pt", "Pt", "Pt", "Pt", "Pt", "Pt", "Pt", "Pt", "Pt", "Pt", "Pt", "Pt", "Pt", "Pt", "Pt", "Pt"], "positions_angstrom": [[2.544, -5.568, 5.5], [2.544, -10.413, 5.5], [6.322, -5.568, 5.5], [6.322, -10.413, 5.5], [2.965, -7.06, 5.893], [2.965, -2.215, 5.893], [5.901, -7.06, 5.892], [5.901, -11.905, 5.892], [4.433, -7.669, 5.568], [4.433, -2.824, 5.568], [8.867, -4.967, 6.425], [8.867, -9.812, 6.425], [1.602, -9.708, 6.689], [1.602, -4.863, 6.689], [7.265, -9.708, 6.689], [7.265, -4.863, 6.689], [2.018, -8.028, 6.904], [2.018, -3.183, 6.904], [6.849, -8.028, 6.904], [6.849, -12.873, 6.904], [6.95, -5.59, 8.267], [6.95, -10.435, 8.267], [1.917, -5.59, 8.267], [1.917, -10.435, 8.267], [7.304, -7.266, 8.415], [7.304, -12.11, 8.415], [1.562, -7.265, 8.415], [1.562, -2.42, 8.415], [0.0, -2.687, 8.77], [0.0, -7.532, 8.77], [4.419, -5.136, 9.19], [4.449, -9.919, 9.04], [5.994, -9.673, 9.478], [5.993, -4.82, 9.486], [2.895, -9.711, 9.468], [2.839, -4.882, 9.515], [6.339, -7.986, 9.646], [6.351, -12.835, 9.624], [2.482, -8.052, 9.639], [2.52, -3.197, 9.65], [2.387, -5.657, 11.011], [2.679, -10.514, 10.99], [6.328, -5.516, 11.03], [6.286, -10.389, 11.033], [2.765, -7.312, 11.173], [2.999, -2.492, 11.157], [5.906, -7.168, 11.119], [6.099, -12.089, 11.167], [4.354, -7.467, 11.457], [4.555, -2.774, 11.523], [8.966, -5.276, 11.458], [8.752, -9.572, 11.458], [1.579, -9.846, 12.12], [1.37, -4.822, 12.127], [7.267, -9.484, 12.139], [7.519, -4.821, 12.085], [1.823, -8.171, 12.295], [2.117, -3.299, 12.395], [6.829, -7.841, 12.359], [7.229, -12.82, 12.222], [3.573, -16.052, 14.403], [2.866, -13.358, 14.285], [2.053, -10.756, 14.241], [1.528, -17.827, 14.304], [0.878, -15.287, 14.261], [6.244, -16.932, 14.234], [5.527, -14.224, 14.381], [4.892, -11.598, 14.428], [4.22, -18.713, 14.44], [0.115, -12.696, 14.462], [8.149, -14.993, 14.309], [7.618, -22.075, 14.186], [6.972, -19.542, 14.388], [2.989, -17.636, 16.672], [2.344, -15.027, 16.659], [1.672, -12.394, 16.658], [0.932, -9.788, 16.609], [0.263, -16.886, 16.543], [5.765, -18.422, 16.679], [5.12, -15.828, 16.62], [4.358, -13.196, 16.64], [3.662, -20.252, 16.657], [8.507, -19.134, 16.668], [7.792, -16.525, 16.668], [7.108, -13.907, 16.664], [6.449, -21.019, 16.668], [2.538, -19.182, 18.918], [1.856, -16.573, 18.918], [1.174, -13.964, 18.918], [0.492, -11.355, 18.918], [-0.19, -8.746, 18.918], [5.266, -19.927, 18.918], [4.584, -17.318, 18.918], [3.902, -14.709, 18.918], [3.22, -12.1, 18.918], [7.994, -20.672, 18.918], [7.312, -18.064, 18.918], [6.63, -15.455, 18.918], [5.948, -12.846, 18.918], [3.447, -16.2, 21.184], [2.765, -13.591, 21.184], [2.083, -10.982, 21.184], [1.401, -18.064, 21.184], [0.719, -15.455, 21.184], [6.176, -16.945, 21.184], [5.493, -14.337, 21.184], [4.811, -11.728, 21.184], [4.129, -18.809, 21.184], [0.037, -12.846, 21.184], [8.222, -15.082, 21.184], [7.54, -22.163, 21.184], [6.858, -19.554, 21.184]]}, "run_times": ["search of a film's placings with PET-MAD (112 atoms): 167 s on 16 vCPUs (AMD EPYC).", "r²SCAN+rVV10 relaxation of a slab, 5 runs (52 to 112 atoms): 43 to 303 s each on 16 vCPUs (AMD EPYC, Intel Xeon).", "r²SCAN+rVV10 levels of a slab (112 atoms): 81 s on 16 vCPUs (AMD EPYC)."]}